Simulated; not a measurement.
{"formula": "Ba2As2TeO9", "space_group": "P-1", "property": "band gap under pressure", "method": {"name": "r²SCAN, from cells of slightly less and more volume with the shape and atoms relaxed, at 0 K", "program": "dft", "known_error": "In our tests of r²SCAN on nine mostly stiff crystals without moments, the gap's dE/d ln V was on average 1.0 eV from the measured one and its dE/dP 7 meV per GPa, though a soft crystal's error per GPa can be many times that."}, "notes": ["The slopes leave out spin–orbit coupling, which can change them.", "The remaining notes are on the crystal's structure and ground state.", "The gap in r²SCAN is typically 20 to 30% too narrow, by our tests."], "structure": {"cell": {"a": 7.175, "b": 7.499, "c": 9.146, "alpha": 77.16, "beta": 80.8, "gamma": 76.57}, "sites": [["Ba", "2i", 0.1126, 0.3818, 0.2388], ["Ba", "2i", 0.3691, 0.8032, 0.4171], ["As", "2i", 0.1393, 0.1203, 0.6448], ["As", "2i", 0.3736, 0.5158, 0.8154], ["Te", "2i", 0.357, 0.8912, 0.9547], ["O", "2i", 0.0499, 0.7028, 0.3456], ["O", "2i", 0.0728, 0.9142, 0.6722], ["O", "2i", 0.1817, 0.5233, 0.9424], ["O", "2i", 0.288, 0.1535, 0.4826], ["O", "2i", 0.2938, 0.1111, 0.779], ["O", "2i", 0.3319, 0.5139, 0.6416], ["O", "2i", 0.3809, 0.074, 0.0937], ["O", "2i", 0.4361, 0.6647, 0.1415], ["O", "2i", 0.4723, 0.7099, 0.8057]], "relaxed_in": "r²SCAN", "starting_structure": "a guess, made by putting other elements into another crystal's structure, and relaxing or resizing it with learned potentials"}, "values": {"gap_slope_with_pressure_meV_per_GPa": -21.2, "gap_slope_with_log_volume_eV": 1.01, "least_direct_gap_slope_with_log_volume_eV": 1.19, "hydrostatic_bulk_modulus_GPa": 47.6}, "ground_state": {"method": "r²SCAN", "program": "dft", "energy_above_hull_meV_per_atom": 0, "band_gap_eV": 4.28, "band_gap_with_spin_orbit_eV": 4.25, "magnetic_order": "none"}, "notes_on_the_results": {"notes": ["With 2% less and more volume (steps of 0.02 in ln V), and the shape and atoms relaxed, the pressure changes by +0.99 and −0.91 GPa, which is a bulk modulus of 47.6 GPa. Each 1% of volume changes a by 0.31%, b by 0.28% and c by 0.40%, and the angles too.", "The r²SCAN gap changes by −20 meV when squeezed and by +20 meV when stretched, so dE/d ln V is 1.01 eV and dE/dP is −21.2 meV per GPa.", "The least direct gap changes by −23 meV when squeezed and by +25 meV when stretched, so its dE/d ln V is 1.19 eV and its dE/dP is −25.0 meV per GPa."]}, "run_times": {"this_property": ["r²SCAN relaxation in a fixed cell, 9 runs (28 atoms, 96 k-points): from 60 s (5 steps) to 1.7 min (8 steps) on 16 vCPUs (AMD EPYC), summing to 12 min.", "r²SCAN single point with band energies, 3 runs (28 atoms, 24 k-points, bands at 54 k-points): 21 to 35 s each on 16 vCPUs (AMD EPYC), summing to 78 s.", "Together these used 3.5 vCPU-hours."]}}